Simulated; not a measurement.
{"formula": "MgTa2S4", "space_group": "Imm2", "property": "Seebeck coefficient against doping and temperature", "of": {"carriers": "holes"}, "method": {"name": "Boltzmann equation at a constant relaxation time, on r²SCAN's bands with spin–orbit coupling", "program": "The DFT code and BoltzTraP2 26.3.1", "known_error": "In our tests on 18 doped crystals with gaps under 1 eV in r²SCAN, it missed 76 measured coefficients by 24 μV/K in the median, and nine in ten by under 100."}, "notes": ["BoltzTraP2 interpolated the bands from 300 k-points that symmetry leaves distinct, and misses further points near the edges by about 1 meV.", "Each mass is that of one parabolic band with as many holes and the same conductivity or Seebeck coefficient. Those are of the holes alone, and count the undoped crystal's own among them.", "The values without an axis are for grains of all orientations side by side.", "While one sign of carrier conducts, the coefficient depends on how the relaxation time changes with energy, and not on its length. The second set of values has scattering in proportion to the density of states, which in doped crystals missed measurements by more, nearly always falling short, and sometimes had the wrong sign.", "Doping only moves the Fermi level in the static crystal's bands, which is crude at 10²¹ per cm³. Phonon drag and polarons are left out, and whether the crystal can be so doped or so heated isn't calculated.", "The remaining notes are on the crystal's structure and ground state.", "The crystal lies 50 meV per atom above another structure of this formula, one from our own calculations in space group Pnnm."], "caution": "Some of these results are doubtful; see the notes after them.", "values": {"net_doping_per_cm3": [1e+18, 1e+19, 1e+20, 1e+21], "seebeck_coefficient_microvolt_per_K": {"300 K": [394, 235, 84, 32], "600 K": [-42, 174, 156, 62], "900 K": [-49, 8, 183, 89]}, "seebeck_coefficient_with_scattering_by_density_of_states_microvolt_per_K": {"300 K": [362, 190, 50, 9], "600 K": [140, 208, 97, 18], "900 K": [108, 129, 127, 28]}, "seebeck_coefficient_by_axis_microvolt_per_K": {"a": {"300 K": [394, 236, 86, 36], "600 K": [-31, 183, 164, 68], "900 K": [-27, 30, 197, 94]}, "b": {"300 K": [397, 233, 80, 24], "600 K": [-25, 178, 143, 48], "900 K": [-51, 3, 164, 72]}, "c": {"300 K": [386, 238, 88, 36], "600 K": [-84, 156, 169, 71], "900 K": [-67, -7, 198, 102]}}, "conductivity_over_relaxation_time_1e18_per_ohm_m_s": {"300 K": [0.052, 0.49, 4.7, 43], "600 K": [0.51, 0.68, 4.7, 42], "900 K": [2.2, 2.2, 4.9, 41]}, "conductivity_over_relaxation_time_by_axis_1e18_per_ohm_m_s": {"a": {"300 K": [0.041, 0.39, 3.8, 43], "600 K": [0.42, 0.56, 3.9, 42], "900 K": [1.8, 1.8, 4.3, 41]}, "b": {"300 K": [0.078, 0.75, 7.0, 45], "600 K": [0.72, 0.99, 6.7, 44], "900 K": [2.9, 3.0, 6.6, 42]}, "c": {"300 K": [0.035, 0.33, 3.3, 41], "600 K": [0.41, 0.5, 3.5, 40], "900 K": [1.8, 1.8, 3.9, 40]}}, "undoped_seebeck_coefficient_microvolt_per_K": {"300 K": -97, "600 K": -77, "900 K": -55}, "undoped_seebeck_coefficient_with_scattering_by_density_of_states_microvolt_per_K": {"300 K": 116, "600 K": 121, "900 K": 105}, "undoped_seebeck_coefficient_by_axis_microvolt_per_K": {"a": {"300 K": -108, "600 K": -66, "900 K": -33}, "b": {"300 K": -45, "600 K": -59, "900 K": -57}, "c": {"300 K": -178, "600 K": -118, "900 K": -73}}, "undoped_conductivity_over_relaxation_time_1e18_per_ohm_m_s": {"300 K": 0.016, "600 K": 0.52, "900 K": 2.2}, "undoped_conductivity_over_relaxation_time_by_axis_1e18_per_ohm_m_s": {"a": {"300 K": 0.013, "600 K": 0.42, "900 K": 1.8}, "b": {"300 K": 0.023, "600 K": 0.72, "900 K": 2.9}, "c": {"300 K": 0.013, "600 K": 0.41, "900 K": 1.8}}, "undoped_carriers_of_each_sign_per_cm3": {"300 K": 1.5e+17, "600 K": 5.1e+18, "900 K": 2.3e+19}, "fermi_level_below_the_valence_band_top_eV": {"300 K": [-0.06, 0.0, 0.12, 0.45], "600 K": [-0.09, -0.05, 0.1, 0.44], "900 K": [-0.08, -0.06, 0.07, 0.42]}, "conductivity_mass_in_electron_masses": {"300 K": [0.57, 0.58, 0.6, 0.66], "600 K": [0.59, 0.59, 0.6, 0.67], "900 K": [0.61, 0.61, 0.62, 0.69]}, "seebeck_mass_in_electron_masses": {"300 K": [0.6, 0.6, 0.63, 1.1], "600 K": [0.65, 0.65, 0.7, 1.1], "900 K": [0.74, 0.74, 0.78, 1.0]}, "highest_power_factor_over_relaxation_time_1e10_W_per_m_K2_s": {"300 K": 4.4, "600 K": 16, "900 K": 32}, "doping_at_that_power_factor_per_cm3": {"300 K": 1e+21, "600 K": 1e+21, "900 K": 9e+20}, "seebeck_coefficient_at_that_power_factor_microvolt_per_K": {"300 K": 32, "600 K": 63, "900 K": 93}, "with_a_coefficient_of_at_least_100_microvolt_per_K": {"highest_power_factor_over_relaxation_time_1e10_W_per_m_K2_s": {"300 K": 3.5, "600 K": 14, "900 K": 32}, "doping_at_that_power_factor_per_cm3": {"300 K": 4e+19, "600 K": 3e+20, "900 K": 7e+20}, "seebeck_coefficient_at_that_power_factor_microvolt_per_K": {"300 K": 129, "600 K": 100, "900 K": 102}}, "gap_of_these_bands_eV": 0.24}, "structure": {"cell": {"a": 3.345, "b": 13.377, "c": 5.734}, "sites": [["Mg", "2a", 0, 0, 0], ["Ta", "4d", 0, 0.2522, 0.0098], ["S", "4d", 0, 0.1326, 0.677], ["S", "4d", 0, 0.3687, 0.674]], "relaxed_in": "r²SCAN", "starting_structure": "a calculated one, made by putting other elements into a structure from the Materials Project or the Crystallography Open Database and relaxing it with the learned potential PET-OMat"}, "ground_state": {"method": "r²SCAN", "program": "dft", "energy_above_hull_meV_per_atom": 50, "magnetic_order": "none"}, "notes_on_the_results": {"notes": ["The undoped crystal's own electrons and holes change the coefficient by 10 μV/K or more up to 10¹⁸ per cm³ at 300 K, up to 10¹⁹ at 600 K and up to 10²⁰ at 900 K, and the second set's often at heavier doping and lower temperature too. Those values, of which some even have their sign reversed, hang on the gap, and on giving electrons and holes the same relaxation time. r²SCAN usually makes a gap too narrow. HSE06 gives these bands a gap of 0.48 eV.", "The bands have a gap of 0.24 eV, against a gap of 0.29 eV without spin–orbit coupling.", "Within 0.3 eV of their top, the valence bands have maxima at the zone-boundary point k = (0, 1, 0) (one valley) and at a point near k = (0.33, 0, 0) (2 valleys, in one spin–orbit branch, 0.19 eV lower). Here k is in the reciprocal axes of the conventional cell. Valleys with a barrier of under 15 meV between them count as one. Where the coupling parts the spins, a valley that is named for a point may lie beside it.", "The undoped values hang on the gap, and the coefficient above all on the assumption that electrons and holes have the same relaxation time. At 300, 600 and 900 K the two sets disagree even in its sign, so the bands alone don't settle it.", "The highest power factor is sought among the dopings of 10¹⁷ to 10²¹ per cm³ that give the coefficient the carriers' own sign, and leave the Fermi level within 0.5 eV of the gap. At 300 K it is still rising at one of those limits. At 300, 600 and 900 K its coefficient is under 100 μV/K in size, so the carriers' own conduction of heat would leave a poor thermoelectric.", "The remaining notes are on the crystal's structure and ground state.", "In r²SCAN, a gap as narrow as this crystal's is often half the real one, or less."]}, "run_times": {"this_property": ["r²SCAN+SOC single point with band energies, 3 runs (7 atoms, 135 k-points): from 13 s (bands at 77 k-points) to 17 s (bands at 172 k-points) on 16 vCPUs (AMD EPYC), summing to 45 s.", "BoltzTraP2, band interpolation and Boltzmann transport (7 atoms, 8 bands, 300 irreducible k-points): 6 s on 4 vCPUs (Intel Xeon).", "BoltzTraP2, band interpolation and search for valleys (7 atoms, 8 bands, 300 irreducible k-points): 4 s on 4 vCPUs (Intel Xeon).", "Together these used 13 vCPU-minutes."]}}